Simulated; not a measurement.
{"formula": "In2TeS5", "space_group": "P1", "property": "Seebeck coefficient against doping and temperature", "of": {"carriers": "holes"}, "method": {"name": "Boltzmann equation at a constant relaxation time, on HSE06's bands with spin–orbit coupling, as our own script fitted them to its levels and r²SCAN's", "program": "The DFT code and BoltzTraP2 26.3.1", "known_error": "In our only tests with gaps over 1 eV in r²SCAN, on three oxides and TiCoSb, whose gaps reach 2.2 eV, it fell short of all 14 measured coefficients, typically by a third."}, "notes": ["BoltzTraP2 interpolated the bands from 459 k-points that symmetry leaves distinct, and misses further points near the edges by about 2 meV.", "Each mass is that of one parabolic band with as many holes and the same conductivity or Seebeck coefficient.", "The values without an axis are for grains of all orientations side by side. In so low a symmetry the axes are the conductivity's principal ones, which are found anew at each doping and temperature.", "While one sign of carrier conducts, the coefficient depends on how the relaxation time changes with energy, and not on its length. The second set of values has scattering in proportion to the density of states, which in doped crystals missed measurements by more, nearly always falling short, and sometimes had the wrong sign.", "Doping only moves the Fermi level in the static crystal's bands, which is crude at 10²¹ per cm³. Phonon drag and polarons are left out, and whether the crystal can be so doped or so heated isn't calculated.", "The remaining notes are on the crystal's structure and ground state.", "The gap in r²SCAN+rVV10 is typically 20 to 30% too narrow, by our tests."], "caution": "Some of these results are doubtful; see the notes after them.", "values": {"net_doping_per_cm3": [1e+18, 1e+19, 1e+20, 1e+21], "seebeck_coefficient_microvolt_per_K": {"300 K": [650, 453, 268, 114], "600 K": [750, 552, 355, 166], "900 K": [789, 591, 393, 197]}, "seebeck_coefficient_with_scattering_by_density_of_states_microvolt_per_K": {"300 K": [523, 327, 151, 65], "600 K": [664, 466, 274, 114], "900 K": [731, 533, 337, 154]}, "seebeck_coefficient_by_axis_microvolt_per_K": {"best conducting": {"300 K": [655, 459, 278, 125], "600 K": [761, 563, 366, 172], "900 K": [794, 595, 397, 198]}, "second": {"300 K": [638, 441, 256, 107], "600 K": [743, 544, 348, 162], "900 K": [785, 587, 389, 194]}, "third": {"300 K": [659, 461, 267, 91], "600 K": [730, 532, 335, 148], "900 K": [781, 583, 386, 196]}}, "conductivity_over_relaxation_time_1e18_per_ohm_m_s": {"300 K": [0.015, 0.14, 1.4, 12], "600 K": [0.011, 0.11, 1.1, 9.7], "900 K": [0.0087, 0.087, 0.86, 7.9]}, "conductivity_over_relaxation_time_by_axis_1e18_per_ohm_m_s": {"best conducting": {"300 K": [0.021, 0.21, 2.0, 19], "600 K": [0.017, 0.17, 1.7, 16], "900 K": [0.014, 0.14, 1.4, 13]}, "second": {"300 K": [0.015, 0.15, 1.4, 11], "600 K": [0.01, 0.1, 0.99, 8.6], "900 K": [0.0078, 0.078, 0.77, 7.0]}, "third": {"300 K": [0.0079, 0.079, 0.76, 5.5], "600 K": [0.0054, 0.054, 0.53, 4.2], "900 K": [0.004, 0.04, 0.4, 3.5]}}, "fermi_level_below_the_valence_band_top_eV": {"300 K": [-0.12, -0.06, 0.01, 0.09], "600 K": [-0.32, -0.2, -0.08, 0.06], "900 K": [-0.54, -0.36, -0.18, 0.02]}, "conductivity_mass_in_electron_masses": {"300 K": [1.9, 1.9, 2.0, 2.4], "600 K": [2.6, 2.6, 2.6, 2.9], "900 K": [3.2, 3.2, 3.3, 3.6]}, "seebeck_mass_in_electron_masses": {"300 K": [3.4, 3.4, 3.7, 4.2], "600 K": [3.7, 3.7, 3.7, 3.5], "900 K": [3.3, 3.3, 3.3, 3.1]}, "highest_power_factor_over_relaxation_time_1e10_W_per_m_K2_s": {"300 K": 16, "600 K": 27, "900 K": 31}, "doping_at_that_power_factor_per_cm3": {"300 K": 7e+20, "600 K": 9e+20, "900 K": 1e+21}, "seebeck_coefficient_at_that_power_factor_microvolt_per_K": {"300 K": 142, "600 K": 178, "900 K": 197}, "gap_of_these_bands_eV": 2.48}, "structure": {"cell": {"a": 6.708, "b": 6.809, "c": 6.78, "alpha": 112.81, "beta": 98.18, "gamma": 120.93}, "sites": [["In", "1a", 0, 0, 0], ["In", "1a", 0.2799, 0.6276, 0.8817], ["Te", "1a", 0.0025, 0.5732, 0.2922], ["S", "1a", 0.2342, 0.4301, 0.4095], ["S", "1a", 0.239, 0.9212, 0.7754], ["S", "1a", 0.3258, 0.9517, 0.2963], ["S", "1a", 0.6328, 0.6148, 0.9713], ["S", "1a", 0.8805, 0.2384, 0.8499]], "relaxed_in": "r²SCAN+rVV10", "starting_structure": "a calculated one from the Alexandria database"}, "ground_state": {"method": "r²SCAN+rVV10", "program": "dft", "energy_above_hull_meV_per_atom": 114, "magnetic_order": "none"}, "notes_on_the_results": {"notes": ["The bands are r²SCAN's, corrected by a fit to HSE06's own levels at 72 k-points. Near the edges the fit misses a point that is left out of it by about 7 meV, on average.", "The bands have a gap of 2.48 eV, against a gap of 1.94 eV in r²SCAN with spin–orbit coupling.", "Within 0.3 eV of their top, the valence bands have maxima at a point near k = (0.13, −0.13, 0.17) (2 valleys, in one spin–orbit branch), at a point near k = (0.13, −0.11, 0.18) (2 valleys, in one spin–orbit branch, 0.04 eV lower), at the zone-boundary point k = (0.5, 0, 0) (one valley, in one spin–orbit branch, 0.17 eV lower), at a point near k = (0.07, −0.13, 0.08) (2 valleys, in one spin–orbit branch, 0.19 eV lower) and further off at other points. Here k is in the reciprocal axes of the conventional cell. Valleys with a barrier of under 15 meV between them count as one. Where the coupling parts the spins, a valley that is named for a point may lie beside it.", "The highest power factor is sought among the dopings of 10¹⁷ to 10²¹ per cm³ that give the coefficient the carriers' own sign, and leave the Fermi level within 0.5 eV of the gap. At 900 K it is still rising at one of those limits."]}, "run_times": {"this_property": ["r²SCAN single point (8 atoms, 48 k-points): 9 s on 4 vCPUs (AMD EPYC).", "r²SCAN single point (8 atoms, 210 k-points): 10 s on 16 vCPUs (AMD EPYC).", "r²SCAN single point with band energies (8 atoms, 48 k-points, bands at 162 k-points): 10 s on 16 vCPUs (AMD EPYC).", "r²SCAN single point with band energies (8 atoms, 48 k-points, bands at 45 k-points): 15 s on 4 vCPUs (AMD EPYC).", "r²SCAN+SOC single point with band energies, 7 runs (8 atoms, 48 k-points): from 12 s (bands at 21 k-points) to 48 s (bands at 154 k-points) on 16 vCPUs (AMD EPYC), summing to 2.8 min.", "Gaussian-process model of a hybrid's correction to the bands, 4 runs: 3 to 7 s each on 4 vCPUs (AMD EPYC), summing to 19 s.", "HSE06+SOC single point with band energies, 3 runs (8 atoms, 3×3×3 k-mesh, light settings): from 79 s to 2.4 min (both of those: bands at 18 k-points) on 16 vCPUs (AMD EPYC), summing to 5.9 min.", "BoltzTraP2, band interpolation and Boltzmann transport (8 atoms, 16 bands, 459 irreducible k-points): 12 s on 4 vCPUs (AMD EPYC).", "BoltzTraP2, band interpolation and search for valleys (8 atoms, 16 bands, 459 irreducible k-points): 7 s on 4 vCPUs (AMD EPYC).", "Together these used 2.5 vCPU-hours."]}}